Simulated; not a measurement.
{"formula": "CeTh3S8", "space_group": "I4/mmm", "property": "relaxed structure and formation energy", "method": {"name": "r²SCAN", "program": "our DFT code", "known_error": "On compounds other than oxides and halides in our tests, it missed measured formation enthalpies by 0.06 eV per atom and volumes by 1.6% on average. Its competing phases and elements may have used any of our builds. Put on one zero, their energies agreed within 0.13 meV per atom in nine of ten, but about one magnetic run in fifty ended in another state."}, "notes": ["A learned potential took the relaxation's first steps, and DFT finished it. No distortion of lower symmetry was looked for, except any that an order of spins or orbitals brings, so the crystal may be unstable against one.", "The values with spin–orbit coupling rest on a further run, with no atom moved. All the others leave it out. In our tests on ThN and ThTe, the coupling raised the formation energy by 0.01 eV per atom in our DFT code, but by 0.06 and 0.03 in VASP.", "The hull is built from a list of measured and predicted phases of these elements, in the same method. Most of those were relaxed by a learned potential and then loosely by DFT, which in a few left the potential's cell as it was.", "In our tests the cohesive energies of Th to Cm missed by up to 1 eV per atom.", "A label such as Th1 counts that element's sites, in the structure's order.", "The formation energy is relative to fcc Ce, fcc Th and orthorhombic S₈.", "Our list of phases has no other structure of this formula, so none was compared.", "r²SCAN leaves the 4f electron of trivalent Ce at the Fermi level, which can make an insulator a metal. A partly filled 4f shell has several states in r²SCAN, and a calculation can end in one that is up to 0.1 eV per atom above the lowest.", "Thorium has no stable isotope, so this crystal is radioactive."], "caution": "Some of these results are doubtful; see the notes after them.", "values": {"formation_energy_eV_per_atom": -2.24, "energy_above_hull_meV_per_atom": 15, "cohesive_energy_eV_per_atom": 6.03, "band_gap_eV": 1.04, "gap_is_direct": true, "least_direct_gap_eV": 1.04, "density_g_per_cm3": 6.16, "volume_Å3_per_atom": 24.54, "magnetic_order": "none", "formation_energy_with_spin_orbit_eV_per_atom": -2.237, "band_gap_with_spin_orbit_eV": 0.96, "least_direct_gap_with_spin_orbit_eV": 0.98, "dimensions_of_bonding": 3, "is_polar": false, "nearest_neighbours_Å": {"Ce–S": 2.86, "Th–S": 2.89}, "neighbours": {"Ce": "8 S at 2.86 Å [CeS₈ cube]", "Th1": "8 S at 2.89 Å [ThS₈ cube]", "Th2": "8 S at 2.89 Å [ThS₈ cube]", "S": "1 Ce at 2.86 Å and 3 Th at 2.89 Å"}, "lowest_mixture_of_other_formulas": [{"formula": "ThS2", "space_group": "Fm-3m", "share_of_atoms": 0.583, "formation_energy_eV_per_atom": -2.315, "structure_is_from": "Alexandria"}, {"formula": "Ce3S5", "space_group": "Pnma", "share_of_atoms": 0.222, "formation_energy_eV_per_atom": -2.314, "structure_is_by_analogy": true}, {"formula": "Th2S5", "space_group": "Pbcn", "share_of_atoms": 0.194, "formation_energy_eV_per_atom": -2.005, "structure_is_from": "the Materials Project"}], "energy_above_that_mixture_meV_per_atom": 15}, "structure": {"cell": {"a": 6.653, "c": 13.304}, "sites": [["Ce", "2a", 0, 0, 0], ["Th", "2b", 0, 0, 0.5], ["Th", "4d", 0, 0.5, 0.25], ["S", "16m", 0.2485, 0.2485, 0.1243]], "relaxed_in": "r²SCAN", "before_relaxation": {"source": "a calculated one from the Alexandria database", "space_group": "I4/mmm", "cell": {"a": 6.646, "c": 13.313}, "sites": [["Ce", "2a", 0, 0, 0], ["Th", "2b", 0, 0, 0.5], ["Th", "4d", 0, 0.5, 0.25], ["S", "16m", 0.2487, 0.2487, 0.1244]]}}, "notes_on_the_results": {"notes": ["Through its 8 S, Ce shares edges with 12 Th. Through its 8 S, each Th shares edges with 4 Ce and 8 Th.", "The ThS₂ in the mixture lies 13 meV per atom below a measured form, which is in space group Pnma (COD 7222862).", "The relaxed crystal is itself among the listed phases, one from Alexandria.", "No moments survive from a start with parallel spins.", "The band gap is direct, at a point near k = (0.53, 0, 0). The valence bands are as high at the zone-boundary point k = (0.5, 0.5, 0), to within 0.01 eV. The conduction bands are as low at the zone-boundary point k = (0.5, 0, 0.5), to within 0.01 eV. Here k is in the reciprocal axes of the conventional cell.", "At its size, the gap in r²SCAN is typically 20 to 40% too narrow, by our tests, and can be under half the real one.", "Its Ce comes out tetravalent, with no moment, which is doubtful in a compound without N, O, F or Cl: in our tests Ce was trivalent in all 30 such compounds that had a gap and a measured structure, though most of their formulas ask for that. So the real crystal, if it exists, may have moments on Ce, and then a narrower gap or none, whatever the method's usual error."]}, "run_times": {"relaxation_and_ground_state": ["The learned potential PET-MAD, first guess at the structure, which DFT may not use (12 atoms): 9 s on 4 vCPUs (AMD EPYC).", "Our DFT code, r²SCAN single point, 3 runs (12 atoms): from 6 s (3×3×3 k-mesh) to 12 s (32 k-points, spin-polarised) on 4 vCPUs (AMD EPYC), summing to 28 s.", "Our DFT code, r²SCAN relaxation (12 atoms, 32 k-points, 4 steps): 11 s on 4 vCPUs (AMD EPYC).", "Our DFT code, r²SCAN single point with band energies, 2 runs (12 atoms, 32 k-points): 12 s (bands at 41 k-points) and 15 s (bands at 43 k-points) on 4 vCPUs (AMD EPYC).", "Our DFT code, r²SCAN+SOC single point with band energies (12 atoms, 3×3×3 k-mesh, bands at 10 k-points): 8 s on 16 vCPUs (AMD EPYC).", "Together these used 7.1 vCPU-minutes."]}}